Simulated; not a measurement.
{"material": "P6/mmm YSi₂(11-20) on P-31c Ti₆O(10-10)", "family": "joints between two conductors", "design": {"substrate": "Ti6O", "film": "YSi2 P6/mmm", "fit": 1}, "method": "One abrupt interface between two stoichiometric slabs in vacuum, at 0 K, with the film strained to the substrate. Indices are on the axes of each space group's standard setting. Each crystal was relaxed beforehand in r²SCAN+rVV10 in VASP. The learned potential PET-MAD ranked its faces and endings, and with D3 chose the arrangement, and but for magnetic metals and some other magnets set the film's thinning and inner displacements and each slab's far face, which DFT holds as they are. r²SCAN+rVV10 in our DFT code (PAW, 480 eV, dipole correction) relaxed up to 6 Å on each side of the interface, and the same atoms of each slab alone, for up to three pairs of endings. The values are those of the pair with the highest work of separation less the cost of its two cuts, which is the potential's less what the bare slabs gain in DFT.", "check_against_measurements": {"summary": "The works were compared with published values for 30 pairs. The 6 pairs of solid elements, whose values rest on estimated surface energies, were 0.27 J/m² off (root mean square), but the 24 of a metal on a carbide, nitride or boride, mostly measured as liquid drops and then raised by 28% (the median by which the solid metals' calculated surface energies exceed their liquids' measured surface tensions), were 1.3 J/m² too high on average, and their differences hardly beat predicting none (1.15 against 1.26 J/m²). The work functions of 41 faces, nearly all of elements, were 0.31 eV off, and 0.11 eV too low on average. Works between other compounds, and the distance, are unchecked. About a fifth of the library was added after this comparison: most of its magnets, ordered alloys and semimetals, every crystal of over 24 atoms, and those with Pr, Nd or a noble gas.", "properties": {"work of separation": {"bar": "missed, with an error in a change of 1.18 J/m², against a bar of 0.45 and 1.44 for predicting no change", "least_change_taken_as_resolved": "1.45 J/m²"}, "contact potential": {"bar": "missed, with an error in a change of 0.41 eV, against a bar of 0.30 and 0.82 for predicting no change", "least_change_taken_as_resolved": "0.45 eV"}}}, "warnings": ["Nothing tests how far the two crystals would react in time, or whether this interface could be grown. Other faces, endings or oxygen contents can give very different values."], "caution": "Some of these results are doubtful; see the notes after them.", "substrate": {"formula": "Ti6O", "space_group": "P-31c", "lattice_lengths_A": [5.097, 5.097, 9.437], "face": "(10-10)", "cells_in_the_ending": 1, "outer_planes_before_relaxing": "Ti₄, Ti₄O at 1.5 Å, Ti₄O at 3.0 Å", "on_the_relaxed_bare_face": "each element's outermost atom lies at a depth of 0.0 Å for Ti and 1.3 Å for O", "bare_work_function_eV": 3.25}, "film": {"formula": "YSi2", "space_group": "P6/mmm", "lattice_lengths_A": [4.067, 4.067, 3.975], "face": "(11-20)", "cells_in_the_ending": 1, "outer_planes_before_relaxing": "YSi₂, YSi₂ at 2.0 Å", "on_the_relaxed_bare_face": "each element's outermost atom lies at a depth of 0.0 Å for Si and 0.2 Å for Y", "note": "The lattice lengths are the unstrained crystal's, and the bare levels the strained film's.", "bare_work_function_eV": 3.93}, "fit": "5 cells of YSi₂(11-20) on 3 of Ti₆O(10-10), with [1-102] along [1-21-3], in 144.3 Å² and 216 atoms; the film is strained by +4.8% and −1.7% in the plane and −2.6% along its normal", "values": {"work_of_separation_J_per_m2": 3.16, "shortest_distance_across_A": 2.47, "contact_potential_eV": 0.67}, "standard_errors": {}, "definitions": {"work_of_separation_J_per_m2": "The energy to part the interface into two relaxed slabs, with the film still strained.", "shortest_distance_across_A": "The shortest distance between an atom of the substrate and one of the film.", "contact_potential_eV": "The film's work function less the substrate's, on the bare faces that join."}, "search": ["the learned potential PET-MAD, with D3's dispersion, relaxed 30 placings of 3 pairs of endings, and has a work of separation of 3.54 J/m² for this one", "Ti₆O ends, before relaxing and in one cell of its face, in Ti₄, Ti₄O at 1.5 Å, Ti₄O at 3.0 Å", "YSi₂ ends, before relaxing and in one cell of its face, in YSi₂, YSi₂ at 2.0 Å"], "other_endings": ["in the same DFT with Ti₆O ending in Ti₄O, Ti₄O at 1.5 Å, Ti₄ at 2.9 Å, which ranks 0.26 J/m² behind: contact potential +0.69 eV and work of separation 2.89 J/m², with a bare work function of 3.24 eV for Ti₆O and Y–O nearest across (its joined cell's furthest atom, of Si, moved 1.32 Å; less sure, for a rearranged joined cell and the start of a reaction or of mixing)", "in the same DFT with Ti₆O ending in Ti₂, Ti₄O at 1.5 Å, Ti₄O at 3.0 Å (the cut goes through a plane of Ti₄, and leaves it partly filled, with Ti₂), which ranks 0.35 J/m² behind: contact potential +0.63 eV and work of separation 2.98 J/m², with a bare work function of 3.30 eV for Ti₆O and Si–Ti nearest across (its joined cell's furthest atom, of Si, moved 2.97 Å; less sure, for a rearranged joined cell and the start of a reaction or of mixing)"], "bonding": "shortest distance across 2.47 Å (Si–Ti, the film's atom first); contacts within 1.17 times their covalent radii and 0.7 Å of both atoms' shortest: Si–Ti 24.9 per nm² at 2.47–3.00 Å, Y–Ti 6.9 per nm² at 3.01–3.71 Å", "structure": {"cell_A": [[5.097, 9.437, 0.0], [-10.194, 9.437, 0.0], [0.0, 0.0, 38.4]], "symbols": "Ti Ti O Ti Ti Ti Ti O Ti Ti Ti Ti Ti Ti Ti Ti O Ti Ti Ti Ti O Ti Ti Ti Ti Ti Ti Ti Ti O Ti Ti Ti Ti O Ti Ti Ti Ti Ti Ti Ti Ti O Ti Ti Ti Ti O Ti Ti Ti Ti Ti Ti Ti Ti O Ti Ti Ti Ti O Ti Ti Ti Ti Ti Ti Ti Ti O Ti Ti Ti Ti O Ti Ti Ti Ti Ti Ti Ti Ti O Ti Ti Ti Ti O Ti Ti Ti Ti Ti Ti Ti Ti O Ti Ti Ti Ti O Ti Ti Ti Ti Ti Ti Ti Ti O Ti Ti Ti Ti O Ti Ti Ti Ti Ti Ti Y Si Si Y Si Si Y Si Si Y Si Si Y Si Si Y Si Si Y Si Si Y Si Si Y Si Si Y Si Si Y Si Si Y Si Si Y Si Si Y Si Si Y Si Si Y Si Si Y Si Si Y Si Si Y Si Si Y Si Si Y Si Si Y Si Si Y Si Si Y Si Si Y Si Si Y Si Si Y Si Si Y Si Si Y Si Si Y Si Si", "substrate_atoms": 126, "positions_from_the_learned_potential_A": [[-3.59, 15.29, 7.43], [-6.59, 8.3, 7.41], [-5.09, 7.08, 7.36], [-1.48, 12.9, 7.44], [-3.61, 10.69, 7.43], [-6.06, 5.84, 8.71], [-4.12, 17.76, 8.71], [-2.55, 11.8, 8.76], [-4.25, 13.05, 8.88], [-0.85, 10.54, 8.88], [-1.72, 13.02, 10.25], [-3.37, 10.57, 10.25], [-3.47, 15.32, 10.31], [-6.73, 8.27, 10.31], [-5.98, 5.83, 11.75], [-4.22, 17.76, 11.74], [-2.55, 16.51, 11.75], [-4.24, 13.02, 11.78], [-0.85, 10.58, 11.77], [-3.38, 15.28, 13.2], [-6.81, 8.31, 13.2], [-5.1, 11.8, 13.22], [-1.68, 13.03, 13.22], [-3.42, 10.56, 13.22], [-4.21, 13.02, 14.66], [-0.85, 10.57, 14.69], [-5.95, 5.87, 14.66], [-4.29, 17.74, 14.74], [-3.38, 15.28, 16.27], [-6.75, 8.31, 16.11], [-5.06, 7.12, 16.09], [-1.62, 13.0, 16.19], [-3.35, 10.62, 16.27], [-5.91, 5.94, 17.51], [-4.17, 17.68, 17.63], [-2.59, 11.85, 17.77], [-4.29, 13.04, 17.51], [-0.93, 10.58, 17.86], [-1.74, 13.29, 18.89], [-3.66, 11.01, 19.45], [-4.03, 14.99, 19.54], [-6.63, 8.22, 18.92], [1.51, 5.86, 7.43], [3.61, 8.3, 7.41], [-5.09, 16.51, 7.36], [-6.58, 12.9, 7.44], [-8.71, 10.69, 7.43], [-6.06, 15.28, 8.71], [0.98, 8.32, 8.71], [-7.64, 11.8, 8.76], [0.85, 3.61, 8.88], [-5.95, 10.54, 8.88], [-6.82, 13.02, 10.25], [-8.47, 10.57, 10.25], [1.63, 5.88, 10.31], [3.47, 8.27, 10.31], [-5.98, 15.27, 11.75], [0.88, 8.32, 11.74], [2.55, 7.08, 11.75], [0.85, 3.58, 11.78], [-5.95, 10.58, 11.77], [1.71, 5.84, 13.2], [3.38, 8.31, 13.2], [0.0, 2.36, 13.22], [-6.78, 13.03, 13.22], [-8.51, 10.56, 13.22], [0.81, 3.56, 14.69], [-5.91, 10.59, 14.69], [-5.91, 15.29, 14.75], [0.85, 8.29, 14.66], [1.64, 5.85, 16.11], [3.37, 8.31, 16.27], [-5.1, 16.52, 16.22], [-6.84, 13.02, 16.16], [-8.45, 10.59, 16.16], [-6.02, 15.36, 17.64], [0.81, 8.23, 17.5], [-7.65, 11.8, 17.69], [0.88, 3.58, 17.59], [-5.98, 10.59, 17.59], [-6.66, 13.07, 19.0], [-8.64, 10.53, 19.0], [1.55, 5.95, 18.92], [4.05, 8.61, 19.55], [-3.59, 5.86, 7.43], [-1.49, 8.3, 7.41], [0.01, 7.08, 7.36], [-1.48, 3.47, 7.44], [1.49, 10.69, 7.43], [-0.96, 5.84, 8.71], [-4.12, 8.32, 8.71], [-2.55, 2.36, 8.76], [0.85, 13.05, 8.88], [-0.85, 1.1, 8.88], [-1.72, 3.58, 10.25], [1.73, 10.57, 10.25], [-3.47, 5.88, 10.31], [-1.63, 8.27, 10.31], [-0.88, 5.83, 11.75], [-4.22, 8.32, 11.74], [-2.55, 7.08, 11.75], [0.85, 13.02, 11.78], [-0.85, 1.14, 11.77], [-3.38, 5.84, 13.2], [-1.71, 8.31, 13.2], [0.0, 11.8, 13.22], [-1.68, 3.6, 13.22], [1.68, 10.56, 13.22], [0.85, 13.02, 14.69], [-0.89, 1.13, 14.66], [-0.88, 5.81, 14.68], [-4.22, 8.34, 14.68], [-3.43, 5.84, 16.13], [-1.67, 8.31, 16.13], [-0.04, 7.04, 16.09], [-1.75, 3.54, 16.27], [1.61, 10.59, 16.19], [-0.93, 5.82, 17.54], [-4.17, 8.35, 17.54], [2.58, 11.75, 17.77], [0.92, 13.02, 17.85], [-0.81, 1.12, 17.51], [-1.45, 3.14, 19.45], [1.74, 10.3, 18.89], [-3.5, 6.09, 19.09], [-1.59, 8.07, 19.09], [-1.53, 3.3, 30.79], [-8.89, 11.46, 31.04], [1.75, 10.23, 31.04], [2.04, 4.24, 29.01], [2.85, 10.53, 28.98], [0.2, 1.74, 28.98], [-1.53, 3.3, 27.01], [-8.8, 11.49, 26.99], [1.66, 10.21, 26.99], [1.97, 4.24, 25.01], [2.92, 10.52, 25.05], [0.13, 1.67, 25.06], [-1.48, 3.25, 23.09], [-8.85, 11.33, 23.09], [1.63, 10.23, 23.12], [1.63, 4.06, 21.29], [2.82, 10.43, 21.09], [0.07, 1.56, 21.03], [4.58, 8.96, 30.79], [-7.87, 7.68, 31.04], [2.77, 6.46, 31.04], [-7.14, 9.91, 29.01], [-6.32, 16.19, 28.98], [-3.88, 16.84, 28.98], [4.59, 8.96, 27.01], [-7.78, 7.71, 26.99], [2.68, 6.44, 26.99], [-7.07, 9.91, 25.01], [-6.31, 16.17, 25.0], [-3.89, 16.86, 24.99], [4.55, 8.87, 23.07], [-7.82, 7.76, 22.93], [2.73, 6.39, 22.93], [-6.73, 10.1, 21.29], [-6.53, 15.51, 20.34], [-3.65, 17.52, 20.33], [-4.59, 14.63, 30.79], [-1.75, 13.35, 31.04], [-6.4, 12.12, 31.04], [-6.12, 6.13, 29.01], [-5.3, 12.42, 28.98], [-2.86, 13.06, 28.98], [-4.59, 14.63, 27.01], [-1.67, 13.37, 26.99], [-6.49, 12.1, 26.99], [-6.1, 6.15, 25.0], [-5.23, 12.49, 25.06], [-2.92, 13.06, 25.04], [-4.54, 14.71, 23.07], [-1.62, 13.36, 23.12], [-6.43, 12.26, 23.09], [-6.07, 6.12, 21.2], [-5.17, 12.6, 21.03], [-2.82, 13.17, 21.09], [-3.57, 10.85, 30.79], [-0.73, 9.57, 31.04], [-5.38, 8.35, 31.04], [-0.0, 11.79, 29.01], [-4.28, 8.64, 28.98], [-1.84, 9.29, 28.98], [-3.57, 10.85, 27.01], [-0.65, 9.6, 26.99], [-5.47, 8.32, 26.99], [-0.0, 11.79, 25.04], [-4.21, 8.63, 25.04], [-1.9, 9.25, 25.02], [-3.62, 10.89, 23.09], [-0.75, 9.61, 23.02], [-5.35, 8.32, 23.03], [0.01, 11.8, 21.14], [-4.19, 8.4, 20.19], [-2.03, 9.59, 20.98], [-2.55, 7.08, 30.79], [0.29, 5.8, 31.04], [-4.36, 4.57, 31.04], [1.02, 8.02, 29.01], [-3.26, 4.87, 28.98], [-0.82, 5.51, 28.98], [-2.55, 7.08, 27.01], [0.37, 5.82, 26.99], [-4.45, 4.55, 26.99], [1.0, 8.0, 25.0], [-3.2, 4.9, 25.02], [-0.89, 5.53, 25.03], [-2.55, 7.08, 22.7], [0.25, 5.83, 23.03], [-4.34, 4.54, 23.02], [0.98, 8.04, 21.2], [-3.06, 4.57, 20.99], [-0.9, 5.76, 20.18]], "relaxed_positions_A": [[-3.59, 15.29, 7.43], [-6.59, 8.3, 7.41], [-5.09, 7.08, 7.36], [-1.48, 12.9, 7.44], [-3.61, 10.69, 7.43], [-6.06, 5.84, 8.71], [-4.12, 17.76, 8.71], [-2.55, 11.8, 8.76], [-4.25, 13.05, 8.88], [-0.85, 10.54, 8.88], [-1.72, 13.02, 10.25], [-3.37, 10.57, 10.25], [-3.47, 15.32, 10.31], [-6.73, 8.27, 10.31], [-5.98, 5.83, 11.75], [-4.22, 17.76, 11.74], [-2.55, 16.51, 11.75], [-4.24, 13.02, 11.78], [-0.85, 10.58, 11.77], [-3.38, 15.28, 13.2], [-6.81, 8.31, 13.2], [-5.1, 11.8, 13.22], [-1.68, 13.03, 13.22], [-3.42, 10.56, 13.22], [-4.2, 13.03, 14.66], [-0.85, 10.56, 14.67], [-5.95, 5.86, 14.67], [-4.27, 17.75, 14.75], [-3.38, 15.28, 16.25], [-6.74, 8.34, 16.11], [-5.06, 7.12, 16.09], [-1.61, 13.0, 16.18], [-3.37, 10.61, 16.29], [-5.93, 5.94, 17.51], [-4.16, 17.67, 17.66], [-2.58, 11.86, 17.75], [-4.27, 13.08, 17.52], [-0.93, 10.58, 17.91], [-1.69, 13.28, 18.89], [-3.63, 11.08, 19.45], [-4.06, 14.99, 19.56], [-6.59, 8.22, 18.93], [1.51, 5.86, 7.43], [3.61, 8.3, 7.41], [-5.09, 16.51, 7.36], [-6.58, 12.9, 7.44], [-8.71, 10.69, 7.43], [-6.06, 15.28, 8.71], [0.98, 8.32, 8.71], [-7.64, 11.8, 8.76], [0.85, 3.61, 8.88], [-5.95, 10.54, 8.88], [-6.82, 13.02, 10.25], [-8.47, 10.57, 10.25], [1.63, 5.88, 10.31], [3.47, 8.27, 10.31], [-5.98, 15.27, 11.75], [0.88, 8.32, 11.74], [2.55, 7.08, 11.75], [0.85, 3.58, 11.78], [-5.95, 10.58, 11.77], [1.71, 5.84, 13.2], [3.38, 8.31, 13.2], [0.0, 2.36, 13.22], [-6.78, 13.03, 13.22], [-8.51, 10.56, 13.22], [0.83, 3.58, 14.67], [-5.92, 10.58, 14.67], [-5.92, 15.27, 14.75], [0.85, 8.3, 14.67], [1.64, 5.82, 16.11], [3.38, 8.31, 16.25], [-5.1, 16.52, 16.22], [-6.82, 13.02, 16.16], [-8.47, 10.57, 16.16], [-6.03, 15.36, 17.66], [0.83, 8.22, 17.51], [-7.65, 11.8, 17.67], [0.88, 3.58, 17.6], [-5.98, 10.58, 17.6], [-6.66, 13.05, 18.99], [-8.63, 10.54, 18.99], [1.49, 5.94, 18.93], [4.06, 8.61, 19.56], [-3.59, 5.86, 7.43], [-1.49, 8.3, 7.41], [0.01, 7.08, 7.36], [-1.48, 3.47, 7.44], [1.49, 10.69, 7.43], [-0.96, 5.84, 8.71], [-4.12, 8.32, 8.71], [-2.55, 2.36, 8.76], [0.85, 13.05, 8.88], [-0.85, 1.1, 8.88], [-1.72, 3.58, 10.25], [1.73, 10.57, 10.25], [-3.47, 5.88, 10.31], [-1.63, 8.27, 10.31], [-0.88, 5.83, 11.75], [-4.22, 8.32, 11.74], [-2.55, 7.08, 11.75], [0.85, 13.02, 11.78], [-0.85, 1.14, 11.77], [-3.38, 5.84, 13.2], [-1.71, 8.31, 13.2], [0.0, 11.8, 13.22], [-1.68, 3.6, 13.22], [1.68, 10.56, 13.22], [0.85, 13.03, 14.67], [-0.89, 1.13, 14.66], [-0.89, 5.8, 14.7], [-4.21, 8.36, 14.7], [-3.44, 5.82, 16.15], [-1.66, 8.33, 16.15], [-0.04, 7.04, 16.09], [-1.73, 3.54, 16.29], [1.61, 10.6, 16.18], [-0.94, 5.82, 17.54], [-4.16, 8.34, 17.54], [2.58, 11.73, 17.75], [0.93, 13.02, 17.91], [-0.82, 1.08, 17.52], [-1.47, 3.08, 19.45], [1.69, 10.31, 18.89], [-3.55, 6.11, 19.1], [-1.55, 8.04, 19.1], [-1.53, 3.3, 30.79], [-8.89, 11.46, 31.03], [1.76, 10.24, 31.03], [2.04, 4.25, 29.01], [2.86, 10.53, 28.98], [0.21, 1.74, 28.98], [-1.53, 3.3, 27.01], [-8.8, 11.49, 26.99], [1.66, 10.21, 26.99], [2.0, 4.24, 25.02], [2.92, 10.53, 25.05], [0.15, 1.67, 25.05], [-1.5, 3.24, 23.1], [-8.87, 11.32, 23.07], [1.64, 10.23, 23.12], [1.63, 4.04, 21.28], [2.81, 10.42, 21.09], [0.09, 1.54, 21.02], [4.59, 8.97, 30.79], [-7.87, 7.69, 31.03], [2.77, 6.46, 31.03], [-7.13, 9.91, 29.01], [-6.32, 16.19, 28.98], [-3.87, 16.84, 28.98], [4.59, 8.97, 27.01], [-7.78, 7.71, 26.99], [2.68, 6.44, 26.99], [-7.1, 9.91, 25.02], [-6.3, 16.17, 24.99], [-3.9, 16.86, 24.98], [4.51, 8.9, 23.08], [-7.87, 7.77, 22.89], [2.78, 6.38, 22.89], [-6.72, 10.12, 21.28], [-6.58, 15.53, 20.34], [-3.61, 17.5, 20.34], [-4.59, 14.63, 30.79], [-1.75, 13.35, 31.03], [-6.4, 12.12, 31.03], [-6.11, 6.13, 29.01], [-5.3, 12.42, 28.98], [-2.85, 13.06, 28.98], [-4.59, 14.63, 27.01], [-1.67, 13.38, 26.99], [-6.49, 12.1, 26.99], [-6.1, 6.16, 25.0], [-5.25, 12.48, 25.05], [-2.93, 13.07, 25.05], [-4.51, 14.69, 23.08], [-1.64, 13.36, 23.12], [-6.42, 12.27, 23.07], [-6.08, 6.13, 21.21], [-5.18, 12.62, 21.02], [-2.81, 13.17, 21.09], [-3.57, 10.85, 30.79], [-0.73, 9.57, 31.03], [-5.38, 8.35, 31.03], [0.0, 11.8, 29.01], [-4.28, 8.64, 28.98], [-1.83, 9.29, 28.98], [-3.57, 10.85, 27.01], [-0.65, 9.6, 26.99], [-5.47, 8.33, 26.99], [0.0, 11.8, 25.04], [-4.22, 8.63, 25.01], [-1.9, 9.25, 25.0], [-3.6, 10.91, 23.1], [-0.75, 9.61, 23.01], [-5.39, 8.34, 23.03], [0.0, 11.8, 21.16], [-4.17, 8.4, 20.22], [-2.06, 9.58, 20.98], [-2.55, 7.08, 30.79], [0.29, 5.8, 31.03], [-4.36, 4.57, 31.03], [1.02, 8.02, 29.01], [-3.26, 4.87, 28.98], [-0.81, 5.51, 28.98], [-2.55, 7.08, 27.01], [0.37, 5.83, 26.99], [-4.45, 4.55, 26.99], [1.0, 8.0, 25.0], [-3.2, 4.9, 25.01], [-0.88, 5.52, 25.01], [-2.55, 7.08, 22.75], [0.29, 5.81, 23.03], [-4.35, 4.54, 23.01], [0.98, 8.02, 21.21], [-3.04, 4.57, 20.98], [-0.92, 5.76, 20.22]], "largest_force_eV_per_A": 0.024}, "notes_on_the_results": {"warnings": ["The crystals have begun to react or mix, and the values include that. These atoms have lost at least half of their shortest bonds to their own crystal, and are bonded to the other: 2 Si of YSi₂ (from Si to Ti)."]}, "run_times": ["structure search with the learned potential PET-MAD and D3 (216 atoms): 439 s on 16 vCPUs (Intel Xeon).", "r²SCAN+rVV10 relaxation of a slab in our DFT code, 7 runs (90 to 216 atoms): 93 to 1,090 s each on 16 vCPUs (AMD EPYC, Intel Xeon).", "r²SCAN+rVV10 single point of a slab in our DFT code, 3 runs (216 atoms): 408 to 435 s each on 60 vCPUs (AMD EPYC, Intel Xeon).", "r²SCAN+rVV10 single point of a slab in our DFT code, 4 runs (90 to 126 atoms): 88 to 438 s each on 16 vCPUs (AMD EPYC, Intel Xeon)."]}